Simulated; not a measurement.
{"material": "amorphous Sb₆₀Te₄₀", "family": "selector and phase-change alloys", "design": {"base": "Te", "second": "Sb", "second_percent": 60, "third": null, "third_percent": 0, "fourth": null, "fourth_percent": 0}, "nominal_atomic_percent": {"Sb": 60.0, "Te": 40.0}, "method": "A learned potential (a NEP) cooled 6 melts of about 100 atoms (starting temperature 1200 K) at 2.1 to 6.3 K/ps, under 0.3 GPa, and another, PET-MAD, annealed them. r²SCAN+rVV10 then relaxed each glass's atoms and volume at 0 K. The melts were cooled under a load, which was chosen to bring six trial glasses near their measured densities. So fast a quench leaves more disorder than a real glass has, and the composition may really crystallise or unmix. The cells were relaxed in r²SCAN+rVV10 at one k-point, without spin, first by VASP and then more tightly by our DFT code, which moved a cell's atoms by up to 0.51 Å. The density, the neighbours, the spectrum and HSE06's levels are our DFT code's, of the cells as it left them. The moduli, the formation energy and any dielectric constant are VASP's, of the cells as VASP had left them. A cell counts as relaxed if no force is over 0.15 eV/Å. A learned potential proposes how the ions follow a strain or a field, and directions in which it slides are pinned. That can leave one cell's modulus a fifth too high. The moduli are Voigt's averages, an upper bound. Neighbours are counted within 0.4 Å of the sum of their covalent radii but not across four-membered rings, and their means are over the atoms. The mean bond length averages each kind of bond's median. The formation energy is from the elements' crystals and molecules, whose runs had their own cutoff and k-meshes, with no correction. The electrons' responses are plain r²SCAN's. The spectrum is our DFT code's, of independent electrons on a 2×2×2 mesh, with the empty bands raised by HSE06's shift. Tauc's line is fitted where α is 100,000 to 400,000 per cm. The index is at 1550 nm, from that spectrum alone. The index leaves out the defects' absorption, below the Tauc gap or under 0.25 eV in r²SCAN. A nearly gapless cell's index can be a fifth from the others'. In plain r²SCAN the mean gap of the cells is 0.38 eV at Γ, but 0.18 eV on the spectrum's mesh, so a gap at Γ can overstate a cell's band gap.", "check_against_measurements": {"summary": "Against measurements on chalcogenide films and glasses, this method's mean error, and its root-mean-square error in a change, were: density 3% low and 4% (32 cases, and 1 with no value); Young's modulus 14% low and 20% (32 cases); index 7% high and 11% (18 cases); dielectric constant κ 4% high and 24% (8 cases, and 2 with no value); Tauc gap 22% low and 29% (27 cases). Over amorphous materials of all sorts, they were 1% high and 2% for 50 bond lengths, and 1% high and 13% for 53 coordination numbers. Between like materials the Tauc gap did no better than predicting no change. There were too few cases to judge dielectric constant κ. No formation energy or thermal conductivity was compared. The check didn't have our DFT code's relaxation, spectra and levels, so the errors with those are untested.", "properties": {"density": {"bar": "met", "least_change_taken_as_resolved": "10%"}, "Young's modulus": {"bar": "missed, with an error in a change of 20%, against a bar of 13% and 44% for predicting no change", "least_change_taken_as_resolved": "22%"}, "refractive index": {"bar": "missed, with an error in a change of 11%, against a bar of 3.5% and 22% for predicting no change", "least_change_taken_as_resolved": "13%"}, "mean bond length": {"bar": "missed, with an error in a change of 2.7% among films, against a bar of 2% and 22% for predicting no change", "least_change_taken_as_resolved": "4%"}, "mean coordination number": {"bar": "missed, with an error in a change of 13% (15% among films), against a bar of 10% and 69% for predicting no change", "least_change_taken_as_resolved": "17%"}}, "failed": {"Tauc gap, between like materials": "an error in a change of 29%, against a bar of 9% and 24% for predicting no change"}}, "density_g_per_cm3": {"mean": 5.999, "standard_error": 0.032, "cells": 6}, "youngs_modulus_gpa": null, "refractive_index": {"mean": 5.457, "standard_error": 0.115, "cells": 6}, "tauc_gap_ev": {"mean": 0.44, "standard_error": 0.089, "cells": 6}, "mean_coordination": {"mean": 2.763, "standard_error": 0.028, "cells": 6}, "mean_bond_length_angstrom": {"mean": 2.893, "standard_error": 0.006, "cells": 6}, "formation_energy_ev_per_atom": {"mean": 0.05, "standard_error": 0.002, "cells": 6}, "reuss_lower_bound_on_youngs_modulus_gpa": null, "neighbours": {"Sb": {"Sb": {"number": 1.767, "median_distance_angstrom": 2.91}, "Te": {"number": 1.408, "median_distance_angstrom": 2.883}}, "Te": {"Sb": {"number": 2.112, "median_distance_angstrom": 2.883}, "Te": {"number": 0.033, "median_distance_angstrom": 2.803}}}, "spectrum": {"note": "Near and below the gap it includes the defect states that so fast a quench leaves. There one cell's transition can dominate, and so coarse a mesh can exaggerate it. Points that those lowest transitions dominate are left out.", "photon_energy_ev": [0.9, 1.4, 1.9, 2.4, 2.9, 3.4], "epsilon_2": [13.054, 21.154, 25.349, 25.399, 22.0, 17.763]}, "each_cells_hse06_gap_between_levels_at_gamma_ev": [0.657, 0.455, 0.684, 0.563, 0.522, 0.378], "hse06_shift_of_the_spectrum_ev": 0.213, "each_cells_refractive_index": [5.562, 5.369, 5.241, 5.516, 5.97, 5.176], "notes_on_the_results": {"why_null": "Values of youngs_modulus_gpa and reuss_lower_bound_on_youngs_modulus_gpa that aren't known to be sound are left out.", "remarks": ["6 of the 6 melts showed Bragg peaks at first, and ended amorphous only when cooled again, faster.", "Cell 1 gave no response to a field. As VASP had left it, its gap in r²SCAN is under 0.25 eV, which is too narrow for a finite field.", "Cell 2 gave no response to a field. As VASP had left it, its gap in r²SCAN is under 0.25 eV, which is too narrow for a finite field.", "Cell 3 gave no response to a field. As VASP had left it, its Born charges missed their sum rule by over 0.1 e an atom, as a stalled run's can, and it is left out.", "Cell 4 gave no response to a field. As VASP had left it, its gap in r²SCAN is under 0.25 eV, which is too narrow for a finite field.", "HSE06's highest filled and lowest empty levels at Γ may be a defect's.", "HSE06's shift is how much further apart it puts the six levels on each side of the gap, on average, than r²SCAN does.", "Tauc's line is fitted to the cells' mean r²SCAN spectrum of independent electrons, raised by HSE06's shift, where α is 100,000 to 400,000 cm⁻¹.", "The cells that have a spectrum have a mean density of 5.999 g/cm³.", "These cells' mean spectrum absorbs at the index's wavelength (α is about 90,000 cm⁻¹), so that figure is the real part."]}, "run_times": ["melt and quench on a learned NEP in LAMMPS, and an anneal on PET-MAD-S 1.6, 6 runs (100 atoms): 1,214 to 1,377 s each on 4 vCPUs (AMD EPYC).", "r²SCAN+rVV10 relaxation in our DFT code, 6 runs (100 atoms): 82 to 200 s each on 8 vCPUs (Intel Xeon).", "r²SCAN optical spectrum and HSE06 levels in our DFT code, 6 runs (100 atoms): 186 to 379 s each on 16 vCPUs (Intel Xeon)."]}